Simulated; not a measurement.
{"formula": "Sr2CoZnN", "space_group": "P4/mmm", "property": "surface energy and work function", "of": {"face": "(1 0 0)", "terminations": ["SrZn, with SrCoN at 2.72 Å beneath it as cut", "SrCoN, with SrZn at 2.72 Å beneath it as cut"]}, "method": {"name": "r²SCAN on a slab", "program": "dft", "known_error": "In our r²SCAN tests on four faces of Fe and Ni, work functions were 0.25 to 1.0 eV too low, and Fe's mean surface energy matched measurement; other magnets' are untested."}, "notes": ["The slab was started in the crystal's magnetic order, and no other was tried at the face.", "The surface stress is rough: in our test on one face of a metal, it went from 0.8 to 1.9 N/m with the mesh and the thickness.", "The moments are sizes, for each element's outermost atoms, however deep those lie. Each is within a sphere whose radius is about 0.4 of its atom's shortest bond, so a change in that bond at the face changes the value by that alone.", "The cut breaks 10.3 Sr–Co (3.26 Å), 10.3 Sr–Zn (3.26 Å) and 5.1 Sr–N (2.72 Å) bonds per nm², for the two new faces together.", "The slab's two sides differ, so its energy and stress are their means, and any pair of numbers is in the order of the terminations.", "The slab is bare and stoichiometric. A learned potential (PET-OMat) chose its cut and starting positions, from which r²SCAN relaxed it, with its middle held. A reconstruction may have been missed, and no other thickness was tried.", "The remaining notes are on the crystal's structure and ground state.", "r²SCAN can give a metal moments that are too large, or that the real one lacks, and can choose the wrong order.", "r²SCAN puts the magnetic metals Cr, Fe and Co too low in energy beside many of their compounds, so this crystal's energy above the hull may be too high."], "values": {"mean_surface_energy_J_per_m2": 0.7, "work_function_eV": [3.22, 2.55], "mean_tensile_surface_stress_averaged_over_directions_N_per_m": 0.6, "outer_atoms_move_out_from_slab_middle_A": [{"Sr": -0.1, "Zn": 0.08}, {"Sr": 0.05, "Co": -0.1, "N": -0.07}], "moment_within_spheres_of_topmost_atoms_μB": [{"Co": 1.34}, {"Co": 1.44}], "their_moment_within_spheres_in_the_crystal_μB": [{"Co": 1.33}, {"Co": 1.33}]}, "structure": {"cell": {"a": 5.444, "c": 3.571}, "sites": [["Sr", "2e", 0, 0.5, 0.5], ["Co", "1a", 0, 0, 0], ["Zn", "1c", 0.5, 0.5, 0], ["N", "1b", 0, 0, 0.5]], "relaxed_in": "r²SCAN", "starting_structure": "a calculated one from the Alexandria database", "slab": {"atoms": 20, "thickness_A": 10.9, "surface_cell": {"a": 5.44, "b": 7.14, "gamma": 90.0}}}, "ground_state": {"method": "r²SCAN", "program": "dft", "energy_above_hull_meV_per_atom": 89, "magnetic_order": "antiferromagnetic"}, "run_times": {"this_property": ["The learned potential PET-OMat, first guess at the structure, which DFT may not use (10 atoms): 10 s on 4 vCPUs (AMD EPYC).", "The learned potential PET-OMat, screening and relaxations of candidate slabs, 3 runs (at most 96 atoms): from 89 s (1 face) to 6.6 min (12 faces) on 16 vCPUs (AMD EPYC), summing to 10 min.", "r²SCAN relaxation in a fixed cell, 4 runs (spin-polarised, cell with vacuum): from 35 s (20 atoms, 42 k-points, 4 steps) to 15 min (40 atoms, 28 k-points, 7 steps) on 16 vCPUs (Intel Xeon), summing to 27 min.", "r²SCAN single point, 8 runs (spin-polarised): from 33 s (10 atoms, 960 k-points) to 8.3 min (40 atoms, 64 k-points, cell with vacuum) on 16 vCPUs, summing to 22 min.", "Together these used 16 vCPU-hours.", "These runs were for 4 cuts of its faces together."]}}